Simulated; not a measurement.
{"formula": "Ba3GeSe5", "space_group": "Pnma", "property": "band gap", "method": {"name": "HSE06, without phonons or spin–orbit coupling, but for the values that name the coupling", "program": "dft", "known_error": "In our tests on 150 semiconductors to which it gave 1 to 4 eV, HSE06 missed the measured gap by 0.3 eV on average, and was up to about 1 eV too narrow in ionic ones."}, "notes": ["HSE06's band edges were sought on its k-mesh, at points where the ground state's bands lie at or near their edges, and where its own levels pointed to a narrower gap. So a place that symmetry doesn't fix is usually taken from those bands, and is only rough.", "In our tests on 16 gaps under 4 eV, HSE06 with the coupling was 0.2 eV narrower than measured on average, and it can be 1 eV narrower in an ionic crystal.", "Coordinates of k are in the reciprocal axes of the conventional cell."], "structure": {"cell": {"a": 12.452, "b": 9.945, "c": 8.943}, "sites": [["Ba", "4c", 0.0177, 0.25, 0.1129], ["Ba", "8d", 0.1826, 0.0153, 0.5748], ["Ge", "4c", 0.3981, 0.25, 0.807], ["Se", "4c", 0.0033, 0.25, 0.4778], ["Se", "4c", 0.2117, 0.25, 0.8475], ["Se", "4c", 0.2633, 0.25, 0.3154], ["Se", "8d", 0.0557, 0.5575, 0.1755]], "relaxed_in": "r²SCAN+rVV10", "starting_structure": "a calculated one from the Open Quantum Materials Database"}, "values": {"band_gap_eV": 2.35, "gap_type": "indirect", "valence_top_at": "Γ", "conduction_bottom_at": "near k = (0, 0, 0.39)", "least_direct_gap_eV": 2.42, "least_direct_gap_at": "Γ", "band_gap_with_spin_orbit_eV": 2.28}, "ground_state": {"method": "r²SCAN+rVV10", "program": "dft", "energy_above_hull_meV_per_atom": 3, "band_gap_eV": 1.82, "magnetic_order": "none"}, "notes_on_the_results": {"notes": ["At their nearest, the two edges' k-points lie 0.27 Å⁻¹ apart.", "The gap with spin–orbit coupling is HSE06's, less the 0.07 eV that the coupling takes from the gap in r²SCAN on this structure."]}, "run_times": {"this_property": ["HSE06 single point with band energies (36 atoms, 4 k-points, bands at 5 k-points): 47 s on 32 vCPUs (AMD EPYC).", "r²SCAN single point (36 atoms, 12 k-points): 30 s on 4 vCPUs (AMD EPYC).", "r²SCAN single point (36 atoms, 36 k-points): 14 s on 16 vCPUs (AMD EPYC).", "r²SCAN single point with band energies, 3 runs (36 atoms, 12 k-points): from 13 s (bands at 7 k-points) to 51 s (bands at 47 k-points) on 16 vCPUs (AMD EPYC), summing to 83 s.", "r²SCAN+SOC single point with band energies (36 atoms, 12 k-points, with a search for the band edges over many further k-points): 97 s on 16 vCPUs (AMD EPYC).", "Together these used 79 vCPU-minutes.", "Of these, the runs added for a study of the band edges with spin–orbit coupling (methods run: r²SCAN, r²SCAN+SOC) used 54 vCPU-minutes.", "A calculation may also rest on runs that weren't added for it."]}}